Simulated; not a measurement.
{"material": "amorphous Si₄₀Al₃₈B₂₂ oxynitride with 17% N", "family": "silicate glasses and oxynitrides", "design": {"base": "Si", "second": "B", "second_percent": 22, "third": "Al", "third_percent": 38, "fourth": null, "fourth_percent": 0, "nitrogen": 17}, "nominal_atomic_percent": {"Al": 14.8, "B": 8.57, "N": 10.38, "O": 50.66, "Si": 15.58}, "method": "One cell of this glass, which learned potentials quenched from the melt and DFT then relaxed. One cell's values scatter about the glass's. Springs kept the hot anions from pairing. So fast a quench leaves more disorder than a real glass has, and the composition may really crystallise or unmix. VASP then calculated the cells in r²SCAN+rVV10 at one k-point, without spin. A cell counts as relaxed if no force is over 0.15 eV/Å. A learned potential proposes how the ions follow a strain or a field, and directions in which it slides are pinned. That can leave one cell's modulus a fifth too high. The moduli are Voigt's averages, an upper bound. Neighbours are counted within 1.32 times the cation's usual distance to its three nearest anions, and their means are over the cations. The mean bond length averages each kind of bond's median. The formation energy is from the elements' crystals and molecules, whose runs had their own cutoff and k-meshes, with no correction. The electrons' responses are plain r²SCAN's. The spectrum is of independent electrons on a finer mesh, with the empty bands raised by HSE06's shift. Tauc's line is fitted where α is 30,000 to 200,000 per cm, and no gap is given where it ends well below the cells' lowest transitions. The index is at 633 nm, from ε∞ in a finite field, with that spectrum's dispersion.", "check_against_measurements": {"summary": "Against measurements on dense films and bulk glasses of oxides and oxynitrides, this method's mean error, and its root-mean-square error in a change, were: density 1% low and 5% (45 cases); Young's modulus 18% low and 21% (29 cases); index 1% high and 3% (34 cases); dielectric constant κ 3% low and 37% (76 cases); Tauc gap 13% low and 23% (31 cases, and 1 with no value). Over amorphous materials of all sorts, they were 1% high and 2% for 50 bond lengths, and 1% high and 13% for 53 coordination numbers. No formation energy or thermal conductivity was compared.", "properties": {"density": {"bar": "met", "least_change_taken_as_resolved": "12%"}, "Young's modulus": {"bar": "missed, with an error in a change of 21% (23% among films), against a bar of 11% and 64% for predicting no change", "least_change_taken_as_resolved": "26%"}, "refractive index": {"bar": "missed, with an error in a change of 4.1% among films, against a bar of 3.5% and 19% for predicting no change", "least_change_taken_as_resolved": "7%"}, "dielectric constant κ": {"bar": "missed, with an error in a change of 37% (45% among films), against a bar of 15% and 90% for predicting no change", "least_change_taken_as_resolved": "57%"}, "Tauc gap": {"bar": "missed, with an error in a change of 23%, against a bar of 9% and 39% for predicting no change", "least_change_taken_as_resolved": "26%"}, "mean bond length": {"bar": "missed, with an error in a change of 2.7% among films, against a bar of 2% and 22% for predicting no change", "least_change_taken_as_resolved": "4%"}, "mean coordination number": {"bar": "missed, with an error in a change of 13% (15% among films), against a bar of 10% and 69% for predicting no change", "least_change_taken_as_resolved": "17%"}}}, "caution": "Some of these results are doubtful; see the notes after them.", "atoms_in_the_cell": {"Al": 15, "B": 8, "N": 11, "O": 50, "Si": 16}, "density_g_per_cm3": 2.434, "youngs_modulus_gpa": 84.041, "mean_coordination": 3.744, "mean_bond_length_angstrom": 1.663, "formation_energy_ev_per_atom": -2.553, "static_dielectric_constant": 5.211, "refractive_index": 1.597, "tauc_gap_ev": 6.061, "bulk_modulus_gpa": 56.899, "shear_modulus_gpa": 33.514, "electronic_dielectric_constant": 2.51, "hse06_gap_between_levels_at_gamma_ev": 4.762, "failures": [], "structure_from_the_learned_potential": {"cubic_cell_side_angstrom": 10.903, "positions_angstrom": {"Al": [[9.227, 6.376, 10.434], [5.342, 5.441, 8.374], [3.963, 7.518, 10.514], [9.562, 3.363, 0.07], [2.473, 10.035, 10.192], [3.763, 7.509, 3.494], [8.128, 10.221, 3.938], [1.326, 9.497, 7.344], [9.659, 10.133, 6.637], [7.21, 8.875, 10.575], [7.058, 7.369, 3.239], [4.998, 5.203, 3.871], [5.801, 9.102, 5.479], [0.549, 3.29, 2.639], [10.45, 0.415, 2.18]], "B": [[1.779, 1.342, 0.839], [6.941, 4.956, 10.648], [9.889, 7.822, 8.223], [5.45, 10.124, 0.165], [0.421, 5.461, 0.906], [5.143, 6.098, 1.442], [9.535, 5.277, 6.619], [3.018, 9.309, 5.295]], "N": [[7.471, 3.364, 2.609], [5.751, 2.095, 0.825], [8.633, 5.834, 5.935], [6.862, 7.778, 4.954], [8.399, 4.816, 0.198], [6.099, 1.732, 6.854], [5.326, 6.775, 2.757], [10.506, 8.837, 7.7], [4.651, 7.026, 8.945], [6.81, 10.594, 0.18], [6.281, 5.353, 0.957]], "O": [[8.587, 7.885, 0.392], [4.275, 10.861, 10.822], [4.002, 6.246, 0.78], [6.564, 10.636, 4.836], [6.198, 5.11, 5.068], [2.587, 8.457, 10.728], [1.269, 6.001, 1.796], [2.932, 2.095, 0.643], [1.458, 1.9, 4.982], [1.545, 0.158, 0.326], [0.433, 10.827, 3.557], [2.212, 8.087, 3.024], [6.342, 6.53, 7.249], [4.71, 4.072, 7.594], [3.429, 5.905, 4.374], [10.451, 3.177, 9.55], [10.43, 7.788, 2.513], [8.76, 0.777, 2.97], [2.711, 10.563, 4.867], [7.169, 1.696, 9.315], [9.192, 9.68, 5.084], [0.47, 10.731, 6.263], [4.432, 2.037, 9.237], [7.106, 8.386, 8.966], [10.834, 4.158, 1.181], [4.754, 3.917, 2.754], [10.439, 4.694, 7.342], [5.412, 9.121, 7.14], [8.656, 1.91, 0.51], [6.587, 4.794, 9.402], [5.406, 8.729, 0.213], [1.881, 3.989, 3.393], [10.011, 2.992, 3.539], [3.32, 2.078, 6.821], [10.87, 6.149, 10.772], [0.729, 2.449, 7.393], [0.852, 6.246, 4.331], [0.714, 1.784, 1.675], [9.279, 6.848, 8.767], [8.832, 2.672, 7.526], [7.894, 2.02, 4.961], [8.19, 6.112, 2.76], [2.339, 8.621, 6.203], [8.41, 0.157, 7.436], [7.969, 8.898, 2.655], [4.203, 8.776, 4.682], [2.008, 4.298, 5.959], [9.903, 10.014, 1.193], [2.195, 10.286, 8.553], [5.6, 1.791, 3.798]], "Si": [[9.339, 8.634, 1.713], [5.82, 2.764, 2.461], [1.984, 5.084, 4.544], [7.663, 1.537, 7.772], [1.911, 2.708, 6.317], [7.205, 1.351, 0.008], [4.34, 1.677, 10.806], [7.685, 4.907, 1.849], [7.06, 6.31, 5.756], [8.556, 2.372, 3.52], [6.398, 1.394, 5.174], [1.215, 0.305, 4.873], [0.946, 7.116, 2.928], [10.312, 3.17, 7.974], [5.807, 7.92, 8.118], [4.668, 2.479, 7.647]]}}, "structure_relaxed_by_dft": {"cubic_cell_side_angstrom": 10.893, "positions_angstrom": {"Al": [[9.218, 6.367, 10.414], [5.352, 5.439, 8.343], [3.957, 7.514, 10.496], [9.565, 3.348, 0.084], [2.475, 10.043, 10.171], [3.77, 7.506, 3.508], [8.121, 10.206, 3.931], [1.323, 9.504, 7.349], [9.653, 10.12, 6.621], [7.19, 8.86, 10.598], [7.05, 7.358, 3.227], [5.003, 5.2, 3.885], [5.805, 9.085, 5.484], [0.553, 3.293, 2.649], [10.438, 0.417, 2.163]], "B": [[1.761, 1.355, 0.823], [6.928, 4.935, 10.633], [9.876, 7.82, 8.219], [5.43, 10.118, 0.172], [0.423, 5.464, 0.905], [5.126, 6.066, 1.433], [9.513, 5.274, 6.627], [3.019, 9.3, 5.304]], "N": [[7.463, 3.359, 2.615], [5.741, 2.095, 0.825], [8.675, 5.855, 5.875], [6.861, 7.765, 4.945], [8.4, 4.804, 0.192], [6.083, 1.724, 6.851], [5.314, 6.756, 2.75], [10.496, 8.852, 7.717], [4.659, 7.019, 8.927], [6.791, 10.58, 0.218], [6.273, 5.332, 0.954]], "O": [[8.578, 7.866, 0.398], [4.259, 10.862, 10.806], [3.996, 6.223, 0.75], [6.563, 10.618, 4.828], [6.214, 5.096, 5.071], [2.584, 8.462, 10.702], [1.265, 6.017, 1.796], [2.913, 2.111, 0.627], [1.449, 1.902, 4.957], [1.529, 0.169, 0.307], [0.445, 10.81, 3.527], [2.219, 8.088, 3.039], [6.375, 6.526, 7.246], [4.701, 4.073, 7.568], [3.434, 5.903, 4.39], [10.45, 3.143, 9.554], [10.415, 7.79, 2.528], [8.756, 0.772, 2.974], [2.714, 10.554, 4.862], [7.154, 1.665, 9.313], [9.201, 9.666, 5.064], [0.471, 10.718, 6.242], [4.421, 2.048, 9.224], [7.119, 8.382, 8.983], [10.822, 4.16, 1.194], [4.751, 3.924, 2.759], [10.398, 4.691, 7.378], [5.439, 9.127, 7.147], [8.649, 1.901, 0.518], [6.578, 4.772, 9.383], [5.382, 8.718, 0.211], [1.893, 3.997, 3.386], [10.005, 2.991, 3.546], [3.309, 2.072, 6.802], [10.865, 6.14, 10.747], [0.708, 2.44, 7.371], [0.851, 6.244, 4.335], [0.701, 1.792, 1.673], [9.264, 6.831, 8.742], [8.803, 2.67, 7.536], [7.886, 2.013, 4.965], [8.186, 6.112, 2.743], [2.333, 8.614, 6.214], [8.396, 0.151, 7.409], [7.95, 8.892, 2.647], [4.209, 8.767, 4.695], [1.992, 4.292, 5.958], [9.883, 10.004, 1.182], [2.209, 10.321, 8.531], [5.594, 1.784, 3.794]], "Si": [[9.325, 8.624, 1.713], [5.813, 2.766, 2.46], [1.989, 5.087, 4.547], [7.641, 1.521, 7.767], [1.898, 2.698, 6.303], [7.192, 1.344, 0.02], [4.327, 1.69, 10.792], [7.684, 4.898, 1.84], [7.089, 6.301, 5.75], [8.548, 2.372, 3.523], [6.388, 1.385, 5.171], [1.215, 0.302, 4.85], [0.945, 7.124, 2.936], [10.29, 3.154, 7.98], [5.826, 7.912, 8.12], [4.656, 2.48, 7.633]]}}, "notes_on_the_results": {"known_limit": "Over the 6 cells of amorphous Si₄₀Al₃₈B₂₂ oxynitride with 17% N, 5 of the 51 B atoms have only two neighbours. The learned potential's fast quench often leaves such atoms, so boron's coordination here, and the properties that depend on it, needn't be a real glass's."}, "run_times": ["melt and quench on the learned potential PET-MAD-S 1.6 (with VASP's single points, to correct its pressure), 6 runs (95 to 100 atoms): 3,461 to 10,637 s each on 4 vCPUs (AMD EPYC, Intel Xeon).", "r²SCAN+rVV10 relaxation in VASP, 6 runs (95 to 100 atoms): 188 to 538 s each on 16 vCPUs (AMD EPYC, Intel Xeon).", "r²SCAN response to a field in VASP, 4 runs (98 to 100 atoms): 598 to 1,858 s each on 16 vCPUs (AMD EPYC, Intel Xeon).", "r²SCAN+rVV10 force constants in VASP, 4 runs (98 to 100 atoms): 339 to 688 s each on 16 vCPUs (AMD EPYC, Intel Xeon).", "r²SCAN+rVV10 elastic constants in VASP, 6 runs (95 to 100 atoms): 584 to 1,063 s each on 16 vCPUs (AMD EPYC, Intel Xeon).", "HSE06 levels in VASP, 4 runs (98 to 100 atoms): 77 to 143 s each on 16 vCPUs (AMD EPYC, Intel Xeon).", "r²SCAN optical spectrum in VASP, 4 runs (98 to 100 atoms): 323 to 842 s each on 16 vCPUs (AMD EPYC, Intel Xeon).", "r²SCAN response to a field in VASP (again, by damped steps, as the Born charges had missed their sum rule), 2 runs (100 atoms): 1,037 to 1,159 s each on 16 vCPUs (AMD EPYC, Intel Xeon)."]}